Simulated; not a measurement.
{"formula": "CuInF6", "space_group": "C2/m", "property": "band gap", "method": {"name": "HSE06, without phonons or spin–orbit coupling", "program": "dft", "known_error": "In our tests on 44 magnetic insulators of 3d metals, HSE06 missed the measured gap, mostly an edge of absorption, by 0.7 eV on average, and was usually too wide."}, "notes": ["Whether the gap is direct is judged in the zone of the magnetic cell, which is twice as large as the crystal's primitive cell and folds its bands.", "Excitations within a partly filled d shell can absorb light far below this gap.", "HSE06 with spin–orbit coupling isn't set up here for magnets.", "Spin–orbit coupling, which is left out, may change this gap.", "The remaining notes are on the crystal's structure and ground state.", "r²SCAN+rVV10 can choose the wrong magnetic order, or give one to a crystal that really has none."], "caution": "The crystal's structure or ground state is in some doubt; see the notes after the results.", "structure": {"cell": {"a": 5.035, "b": 8.075, "c": 4.945, "beta": 103.21}, "sites": [["Cu", "2a", 0, 0, 0], ["In", "2d", 0, 0.5, 0.5], ["F", "4i", 0.2596, 0, 0.7849], ["F", "8j", 0.2139, 0.1557, 0.2448]], "relaxed_in": "r²SCAN+rVV10", "starting_structure": "a calculated one from the Alexandria database"}, "values": {"band_gap_eV": 3.91, "gap_type": "indirect", "least_direct_gap_eV": 4.0, "band_gap_with_spin_orbit_eV": null}, "ground_state": {"method": "r²SCAN+rVV10", "program": "dft", "energy_above_hull_meV_per_atom": 68, "band_gap_eV": 2.06, "magnetic_order": "antiferromagnetic"}, "notes_on_the_results": {"notes": ["The remaining notes are on the crystal's structure and ground state.", "Another structure of this formula, one from Alexandria in space group R-3, lies 56 meV per atom below the crystal."]}, "run_times": {"this_property": ["HSE06 single point with band energies (16 atoms, 32 k-points, bands at 5 k-points, spin-polarised): 29 s on 16 vCPUs (AMD EPYC)."]}}